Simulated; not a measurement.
{"formula": "CoNi3Pt", "space_group": "P2_1/m", "property": "magnetic moments under pressure", "method": {"name": "r²SCAN, from cells of slightly less and more volume with the shape and atoms relaxed, at 0 K", "program": "dft", "known_error": "In our tests of r²SCAN on three strongly magnetic metals, the net moment's fall with pressure was within 12% of the measured one in two of them, but three times too small in YFe₂, and in 29 crystals whose d ln m/d ln V was 1 or more, another meta-GGA found no magnetic order in half, and typically differed by a factor of two in the rest."}, "notes": ["The values leave out spin–orbit coupling.", "The remaining notes are on the crystal's structure and ground state.", "r²SCAN puts the magnetic metals Cr, Fe and Co too low in energy beside many of their compounds, so one that has been made can seem unstable, most of all where that element is among its competing phases.", "r²SCAN can give a metal moments that are too large, or that the real one lacks, and can choose the wrong order."], "values": {"log_moment_slope_with_log_volume": 0.53, "hydrostatic_bulk_modulus_GPa": 219}, "structure": {"cell": {"a": 4.431, "b": 4.157, "c": 6.676, "beta": 107.97}, "sites": [["Co", "2e", 0.1644, 0.25, 0.0146], ["Ni", "2e", 0.3749, 0.25, 0.3995], ["Ni", "2e", 0.5598, 0.25, 0.8159], ["Ni", "2e", 0.7519, 0.25, 0.1943], ["Pt", "2e", 0.9629, 0.25, 0.6153]], "relaxed_in": "r²SCAN", "starting_structure": "a calculated one from the Alexandria database"}, "ground_state": {"method": "r²SCAN", "program": "dft", "energy_above_hull_meV_per_atom": 68, "magnetic_order": "ferromagnetic"}, "notes_on_the_results": {"notes": ["With 2% less and more volume (steps of 0.02 in ln V), and the shape and atoms relaxed, in the same magnetic order, the pressure changes by +4.61 and −4.14 GPa, which is a bulk modulus of 219 GPa. Each 1% of volume changes a by 0.38%, b by 0.34% and c by 0.25%, and the angles too.", "The integral of the spin density's size, which is 1.10 μB per atom, changes by −1.09% when squeezed and by +1.04% when stretched, so d ln m/d ln V is 0.53. The net moment changes by −0.045 and +0.042 μB per formula unit."]}, "run_times": {"this_property": ["r²SCAN relaxation in a fixed cell, 9 runs (10 atoms, 756 k-points, spin-polarised): from 53 s (4 steps) to 3.0 min (5 steps) on 16 vCPUs, summing to 15 min."]}}